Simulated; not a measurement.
{"material": "amorphous Si₇₁Al₂₉ oxynitride with 33% N", "family": "silicate glasses and oxynitrides", "design": {"base": "Si", "second": "Al", "second_percent": 29, "third": null, "third_percent": 0, "fourth": null, "fourth_percent": 0, "nitrogen": 33}, "nominal_atomic_percent": {"Al": 11.19, "N": 20.27, "O": 41.15, "Si": 27.39}, "method": "One cell of this glass, which learned potentials quenched from the melt and DFT then relaxed. One cell's values scatter about the glass's. Springs kept the hot anions from pairing. So fast a quench leaves more disorder than a real glass has, and the composition may really crystallise or unmix. VASP then calculated the cells in r²SCAN+rVV10 at one k-point, without spin. A cell counts as relaxed if no force is over 0.15 eV/Å. A learned potential proposes how the ions follow a strain or a field, and directions in which it slides are pinned. That can leave one cell's modulus a fifth too high. The moduli are Voigt's averages, an upper bound. Neighbours are counted within 1.32 times the cation's usual distance to its three nearest anions, and their means are over the cations. The mean bond length averages each kind of bond's median. The formation energy is from the elements' crystals and molecules, whose runs had their own cutoff and k-meshes, with no correction. The electrons' responses are plain r²SCAN's. The spectrum is of independent electrons on a finer mesh, with the empty bands raised by HSE06's shift. Tauc's line is fitted where α is 30,000 to 200,000 per cm, and no gap is given where it ends well below the cells' lowest transitions. The index is at 633 nm, from ε∞ in a finite field, with that spectrum's dispersion.", "check_against_measurements": {"summary": "Against measurements on dense films and bulk glasses of oxides and oxynitrides, this method's mean error, and its root-mean-square error in a change, were: density 1% low and 5% (45 cases); Young's modulus 18% low and 21% (29 cases); index 1% high and 3% (34 cases); dielectric constant κ 3% low and 37% (76 cases); Tauc gap 13% low and 23% (31 cases, and 1 with no value). Over amorphous materials of all sorts, they were 1% high and 2% for 50 bond lengths, and 1% high and 13% for 53 coordination numbers. No formation energy or thermal conductivity was compared.", "properties": {"density": {"bar": "met", "least_change_taken_as_resolved": "12%"}, "Young's modulus": {"bar": "missed, with an error in a change of 21% (23% among films), against a bar of 11% and 64% for predicting no change", "least_change_taken_as_resolved": "26%"}, "refractive index": {"bar": "missed, with an error in a change of 4.1% among films, against a bar of 3.5% and 19% for predicting no change", "least_change_taken_as_resolved": "7%"}, "dielectric constant κ": {"bar": "missed, with an error in a change of 37% (45% among films), against a bar of 15% and 90% for predicting no change", "least_change_taken_as_resolved": "57%"}, "Tauc gap": {"bar": "missed, with an error in a change of 23%, against a bar of 9% and 39% for predicting no change", "least_change_taken_as_resolved": "26%"}, "mean bond length": {"bar": "missed, with an error in a change of 2.7% among films, against a bar of 2% and 22% for predicting no change", "least_change_taken_as_resolved": "4%"}, "mean coordination number": {"bar": "missed, with an error in a change of 13% (15% among films), against a bar of 10% and 69% for predicting no change", "least_change_taken_as_resolved": "17%"}}}, "atoms_in_the_cell": {"Al": 11, "N": 21, "O": 43, "Si": 29}, "density_g_per_cm3": 2.611, "youngs_modulus_gpa": 120.664, "mean_coordination": 4.025, "mean_bond_length_angstrom": 1.711, "formation_energy_ev_per_atom": -2.284, "static_dielectric_constant": 6.451, "refractive_index": 1.674, "tauc_gap_ev": 5.823, "bulk_modulus_gpa": 75.489, "shear_modulus_gpa": 48.907, "electronic_dielectric_constant": 2.754, "hse06_gap_between_levels_at_gamma_ev": 4.961, "failures": [], "structure_from_the_learned_potential": {"cubic_cell_side_angstrom": 10.998, "positions_angstrom": {"Al": [[1.283, 8.778, 8.882], [0.248, 8.86, 3.096], [3.725, 6.777, 9.592], [8.158, 7.522, 4.855], [8.316, 0.988, 6.454], [3.185, 3.818, 8.47], [10.55, 2.487, 9.353], [5.905, 2.973, 6.838], [5.926, 3.313, 3.573], [10.772, 6.429, 9.611], [2.8, 7.383, 4.607]], "N": [[7.161, 0.489, 10.442], [5.584, 10.643, 4.056], [4.057, 5.806, 5.281], [1.481, 1.927, 3.226], [8.073, 9.116, 0.612], [1.537, 9.378, 1.926], [4.723, 2.109, 2.984], [3.041, 3.833, 4.089], [6.506, 5.997, 7.147], [5.441, 4.826, 2.775], [3.244, 6.606, 2.944], [10.091, 2.141, 3.027], [3.896, 10.261, 6.722], [2.319, 3.313, 10.085], [6.667, 6.507, 4.414], [7.836, 0.369, 2.401], [1.408, 5.624, 5.893], [0.663, 7.173, 8.271], [5.619, 10.823, 1.142], [9.319, 10.177, 9.182], [7.968, 8.881, 3.557]], "O": [[7.736, 2.79, 6.958], [2.748, 7.771, 6.498], [4.084, 8.824, 1.698], [9.688, 6.629, 5.043], [2.304, 0.444, 10.958], [9.918, 0.639, 6.892], [3.243, 9.241, 4.253], [8.779, 1.97, 9.148], [10.092, 8.01, 2.172], [4.93, 10.789, 9.164], [5.204, 1.458, 6.876], [5.291, 8.176, 7.446], [0.065, 0.382, 1.25], [3.151, 8.423, 8.862], [7.587, 2.971, 3.445], [5.872, 3.941, 5.388], [0.964, 7.507, 4.193], [3.182, 1.502, 8.526], [9.53, 7.416, 10.155], [1.185, 4.038, 1.717], [0.085, 4.66, 3.891], [3.412, 0.135, 2.523], [8.085, 0.677, 4.737], [0.725, 5.452, 10.567], [7.435, 4.379, 9.088], [7.403, 8.162, 8.978], [3.253, 6.803, 0.207], [4.499, 1.809, 10.703], [3.297, 1.0, 4.926], [2.93, 5.712, 8.307], [9.982, 3.903, 8.328], [5.089, 3.885, 8.181], [10.742, 3.054, 10.923], [5.617, 7.015, 1.566], [0.791, 9.869, 7.658], [0.359, 1.056, 8.974], [10.909, 10.482, 3.757], [7.339, 0.281, 7.688], [7.778, 8.32, 6.366], [0.803, 9.369, 10.401], [7.956, 6.591, 2.121], [5.323, 6.103, 9.602], [2.834, 3.523, 6.802]], "Si": [[3.12, 2.114, 3.694], [8.514, 8.154, 2.04], [6.461, 6.224, 2.71], [6.087, 5.172, 8.584], [0.441, 3.327, 2.992], [8.113, 0.382, 9.084], [6.857, 7.727, 7.512], [5.801, 5.661, 5.572], [5.018, 0.503, 2.574], [4.099, 10.598, 5.031], [7.341, 10.641, 0.931], [8.632, 8.724, 9.962], [4.011, 7.221, 1.55], [0.145, 6.081, 4.709], [3.012, 9.587, 2.559], [8.462, 3.399, 8.325], [5.45, 0.495, 10.574], [3.816, 8.723, 7.375], [1.041, 3.985, 0.106], [10.644, 10.871, 8.126], [1.798, 6.514, 7.298], [4.318, 0.53, 7.825], [0.2, 0.795, 2.854], [1.166, 10.384, 0.575], [3.957, 5.187, 3.485], [7.314, 10.407, 3.79], [2.932, 1.711, 10.177], [8.501, 1.699, 3.259], [2.779, 4.559, 5.602]]}}, "structure_relaxed_by_dft": {"cubic_cell_side_angstrom": 11.001, "positions_angstrom": {"Al": [[1.312, 8.794, 8.879], [0.246, 8.851, 3.103], [3.725, 6.77, 9.592], [8.165, 7.529, 4.861], [8.322, 0.987, 6.453], [3.187, 3.79, 8.472], [10.546, 2.488, 9.35], [5.904, 2.972, 6.831], [5.934, 3.324, 3.583], [10.817, 6.49, 9.667], [2.803, 7.39, 4.607]], "N": [[7.149, 0.47, 10.427], [5.587, 10.64, 4.059], [4.045, 5.812, 5.281], [1.484, 1.92, 3.226], [8.073, 9.126, 0.617], [1.54, 9.375, 1.931], [4.732, 2.114, 3.002], [3.036, 3.838, 4.088], [6.504, 6.003, 7.151], [5.444, 4.839, 2.785], [3.261, 6.627, 2.948], [10.097, 2.133, 3.036], [3.88, 10.268, 6.725], [2.317, 3.307, 10.095], [6.662, 6.524, 4.422], [7.839, 0.372, 2.401], [1.394, 5.621, 5.906], [0.683, 7.188, 8.291], [5.624, 10.842, 1.149], [9.323, 10.172, 9.183], [7.984, 8.887, 3.559]], "O": [[7.736, 2.779, 6.94], [2.745, 7.768, 6.501], [4.089, 8.848, 1.687], [9.683, 6.618, 5.039], [2.308, 0.428, 10.962], [9.92, 0.629, 6.894], [3.241, 9.247, 4.253], [8.768, 1.964, 9.144], [10.102, 8.014, 2.158], [4.91, 10.785, 9.165], [5.202, 1.455, 6.873], [5.297, 8.188, 7.398], [0.06, 0.369, 1.253], [3.17, 8.424, 8.865], [7.591, 2.965, 3.467], [5.864, 3.954, 5.391], [0.964, 7.501, 4.196], [3.183, 1.52, 8.526], [9.506, 7.412, 10.152], [1.193, 4.026, 1.718], [0.089, 4.653, 3.892], [3.415, 0.142, 2.53], [8.091, 0.671, 4.737], [0.753, 5.466, 10.579], [7.444, 4.373, 9.076], [7.367, 8.186, 8.992], [3.254, 6.815, 0.204], [4.499, 1.807, 10.7], [3.29, 1.003, 4.931], [2.933, 5.704, 8.308], [9.998, 3.87, 8.289], [5.091, 3.881, 8.177], [10.731, 3.076, 10.915], [5.619, 7.028, 1.569], [0.818, 9.884, 7.658], [0.362, 1.056, 8.986], [10.904, 10.471, 3.762], [7.338, 0.266, 7.674], [7.799, 8.323, 6.377], [0.806, 9.359, 10.401], [7.957, 6.598, 2.13], [5.324, 6.101, 9.605], [2.837, 3.519, 6.802]], "Si": [[3.121, 2.119, 3.697], [8.519, 8.16, 2.04], [6.459, 6.238, 2.719], [6.091, 5.168, 8.588], [0.444, 3.317, 2.992], [8.111, 0.37, 9.075], [6.861, 7.735, 7.514], [5.791, 5.676, 5.577], [5.021, 0.511, 2.582], [4.098, 10.606, 5.038], [7.339, 10.651, 0.925], [8.617, 8.73, 9.966], [4.01, 7.241, 1.547], [0.146, 6.074, 4.715], [3.014, 9.596, 2.561], [8.469, 3.392, 8.306], [5.44, 0.485, 10.577], [3.819, 8.724, 7.37], [1.044, 3.987, 0.106], [10.656, 10.872, 8.13], [1.798, 6.51, 7.31], [4.31, 0.532, 7.822], [0.202, 0.784, 2.863], [1.165, 10.374, 0.579], [3.957, 5.198, 3.489], [7.317, 10.408, 3.789], [2.925, 1.706, 10.186], [8.503, 1.696, 3.259], [2.771, 4.557, 5.606]]}}, "run_times": ["melt and quench on the learned potential PET-MAD-S 1.6 (with VASP's single points, to correct its pressure), 6 runs (101 to 104 atoms): 3,322 to 8,966 s each on 4 vCPUs (AMD EPYC, Intel Xeon).", "r²SCAN+rVV10 relaxation in VASP, 6 runs (101 to 104 atoms): 196 to 441 s each on 16 vCPUs (AMD EPYC, Intel Xeon).", "r²SCAN response to a field in VASP, 4 runs (101 to 104 atoms): 589 to 902 s each on 16 vCPUs (AMD EPYC, Intel Xeon).", "r²SCAN+rVV10 force constants in VASP, 4 runs (101 to 104 atoms): 328 to 601 s each on 16 vCPUs (AMD EPYC, Intel Xeon).", "r²SCAN+rVV10 elastic constants in VASP, 6 runs (101 to 104 atoms): 747 to 1,146 s each on 16 vCPUs (AMD EPYC, Intel Xeon).", "HSE06 levels in VASP, 4 runs (101 to 104 atoms): 126 to 153 s each on 16 vCPUs (AMD EPYC, Intel Xeon).", "r²SCAN optical spectrum in VASP, 4 runs (101 to 104 atoms): 274 to 703 s each on 16 vCPUs (AMD EPYC, Intel Xeon)."]}